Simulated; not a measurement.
{"formula": "BaNd2PtO5", "space_group": "P4/mbm", "property": "lattice thermal conductivity", "of": {"temperature_K": 600}, "method": {"name": "the phonons' Boltzmann equation with three-phonon, four-phonon and isotope scattering, and wave-like tunnelling between branches, on forces from r²SCAN", "program": "Our DFT code, phono3py 4.13 and FourPhonon 1.3, with our own scripts for the force constants", "known_error": "In our test of r²SCAN near 300 K on 7 crystals with such strongly damped phonons, it was typically a factor of 1.4 from the measured value, and mostly too low."}, "notes": ["The conductivity is a mean over directions, for the perfect lattice as it is at 0 K, whether or not that survives to this temperature.", "The force constants were fitted to the forces in 66 randomly displaced supercells, with Born charges found by perturbation theory in our DFT code with r²SCAN.", "The strongest bonds set the cubic forces' share, which says little of a loosely held atom.", "The carriers' medians are weighted by the heat that each mode carries, and that of the free path needn't be the product of the other two. These medians follow whichever modes still carry the heat, so more scattering can raise them.", "Branches are counted from the lowest at each wavevector.", "The phonons' mesh has 441 wavevectors, and a listed mode's share of the heat is that of all its equivalent wavevectors together. The modes nearest Γ also stand for the longer waves that the mesh misses, so their shares, and those of the lowest frequencies, depend on the mesh. The four-phonon rates are sampled at random, so the lifetime and share of a mode that is scattered mostly that way can be far off.", "Tunnelling between branches is in the conductivity, and is left out of the shares of the heat and of the medians.", "The 4f levels of Nd, which scatter phonons and hold heat in a real crystal, are left out.", "Wavevectors q are in the reciprocal axes of the conventional cell.", "Our tests of these vibrations against measurement had no crystal with a partly filled 4f shell in the core.", "The values leave out spin–orbit coupling.", "The remaining notes are on the crystal's structure and ground state.", "Nd is calculated as trivalent, with its 4f electrons held in the core, so their moment and levels are left out. Its PAW file is pslibrary's, regenerated with an added f projector that was set by agreement with VASP.", "The gap in r²SCAN is usually too narrow, but the 4f levels that are left out, above all Pr's and Tb's, can really lie inside a wide gap, and make the real one narrower still.", "With spin–orbit coupling a gap in r²SCAN is usually too narrow, so it needn't be nearer the real one than the gap without.", "The ground state's values with spin–orbit coupling are our DFT code's without it, plus the changes that VASP finds in r²SCAN, since our DFT code can't add it with our PAW files that hold 4f electrons in the core."], "caution": "Some of these results are doubtful; see the notes after them.", "values": {"conductivity_W_per_m_K": 1.7, "conductivity_by_axis_W_per_m_K": {"a": 1.6, "b": 1.6, "c": 2.0}, "isotopically_pure_conductivity_W_per_m_K": 1.7, "conductivity_in_100_nm_grains_W_per_m_K": 1.6, "conductivity_by_axis_within_one_100_nm_grain_W_per_m_K": {"a": 1.5, "b": 1.5, "c": 1.8}, "frequency_below_which_heat_is_carried_in_100_nm_grains_cm-1": {"50%": 75, "90%": 406}, "percent_of_heat_by_the_lowest_three_branches_in_100_nm_grains": 48, "lattice_thermal_diffusivity_mm2_per_s": 0.67, "isochoric_heat_capacity_MJ_per_m3_K": 2.6, "heat_carriers": {"median_free_path_nm": 3.6, "median_speed_km_per_s": 2.3, "median_lifetime_ps": 1.9, "percent_of_heat_capacity_that_carries_half_the_heat": 1.7}, "frequency_below_which_heat_is_carried_cm-1": {"50%": 61, "90%": 379}, "percent_of_heat_by_frequency_cm-1": {"0 to 100": 60, "100 to 200": 17, "200 to 300": 8, "300 to 400": 5, "400 to 500": 1, "500 to 600": 1, "600 to 700": 6}, "percent_of_heat_by_branch": {"1": 14, "2": 22, "3": 18, "4": 1, "5": 1, "6": 1, "7 to 54": 43}, "modes_that_carry_the_most_heat": [{"branch": 3, "at": "q = (1/7, 0, 0)", "equivalent_wavevectors": 4, "frequency_cm-1": 34, "speed_km_per_s": 4.7, "lifetime_ps": 8.1, "percent_of_heat": 4.1}, {"branch": 2, "at": "q = (1/7, 0, 0)", "equivalent_wavevectors": 4, "frequency_cm-1": 20, "speed_km_per_s": 2.8, "lifetime_ps": 22, "percent_of_heat": 4.0}, {"branch": 2, "at": "q = (1/7, 0, 1/9)", "equivalent_wavevectors": 8, "frequency_cm-1": 26, "speed_km_per_s": 2.7, "lifetime_ps": 14, "percent_of_heat": 3.7}, {"branch": 3, "at": "q = (1/7, 0, 1/9)", "equivalent_wavevectors": 8, "frequency_cm-1": 45, "speed_km_per_s": 4.5, "lifetime_ps": 4.7, "percent_of_heat": 3.6}, {"branch": 3, "at": "q = (0, 0, 1/9)", "equivalent_wavevectors": 2, "frequency_cm-1": 33, "speed_km_per_s": 5.3, "lifetime_ps": 13, "percent_of_heat": 3.5}, {"branch": 1, "at": "q = (1/7, 0, 1/9)", "equivalent_wavevectors": 8, "frequency_cm-1": 25, "speed_km_per_s": 2.6, "lifetime_ps": 8.6, "percent_of_heat": 2.2}, {"branch": 2, "at": "q = (1/7, 1/7, 1/9)", "equivalent_wavevectors": 8, "frequency_cm-1": 32, "speed_km_per_s": 2.7, "lifetime_ps": 8.3, "percent_of_heat": 2.0}, {"branch": 3, "at": "q = (1/7, 1/7, 0)", "equivalent_wavevectors": 4, "frequency_cm-1": 49, "speed_km_per_s": 4.4, "lifetime_ps": 5.1, "percent_of_heat": 1.9}], "heat_capacity_weighted_anharmonic_linewidth_percent_of_frequency": 6.7, "cubic_forces_at_classical_thermal_displacements_percent_of_harmonic": 22, "four_phonon_percent_of_heat_carrying_phonons_scattering": 19, "tunnelling_percent_of_conductivity": 32}, "structure": {"cell": {"a": 6.781, "c": 5.937}, "sites": [["Ba", "2a", 0, 0, 0], ["Nd", "4h", 0.1732, 0.6732, 0.5], ["Pt", "2d", 0, 0.5, 0], ["O", "2b", 0, 0, 0.5], ["O", "8k", 0.3603, 0.8603, 0.2525]], "relaxed_in": "r²SCAN", "starting_structure": "a measured one from the Crystallography Open Database"}, "ground_state": {"method": "r²SCAN", "program": "our DFT code", "energy_above_hull_meV_per_atom": 0, "magnetic_order_without_4f_moments": "none"}, "notes_on_the_results": {"notes": ["The conductivity would be 18% higher without four-phonon scattering, and unchanged in the relaxation-time approximation.", "Our own correction for the longest sound waves, which phono3py's mesh samples poorly, gives 8% of the conductivity.", "The grains' walls are taken to scatter every phonon. The conductivity in grains includes 0.57 W/(m K) of tunnelling, which was calculated again with the walls' scattering added to the modes' widths. The values by axis within one grain include tunnelling.", "Tunnelling isn't calculated again for the mean values without four-phonon scattering and with one isotope of each element, but is held at 0.56 W/(m K).", "By the fitted force constants, the lowest optical mode at Γ is 77 cm⁻¹, moving the atoms mostly along c, with 74% of its kinetic energy on Ba and 16% on Pt; and the lowest mode of the waves that double the cell, at X, is 56 cm⁻¹, moving the atoms mostly along c, with 47% of its kinetic energy on Ba, 33% on Nd and 13% on Pt. A mode can be low because its atoms are heavy, so these shares needn't show which atom is held most loosely.", "At 600 K its phonons are strongly damped. Heat then also shifts their frequencies, which is left out, and can change the value by a third or more.", "A separate calculation of its harmonic spectrum, by frozen waves, found no imaginary mode at its own wavevectors.", "The remaining notes are on the crystal's structure and ground state.", "The crystal's relaxation began in space group P-4b2 with 18 atoms in the primitive cell, and ended within 0.03 Å of the higher symmetry of space group P4/mbm.", "The ground state's band edges weren't searched for again with spin–orbit coupling, so its gap with that may be too wide."]}, "run_times": {"this_property": ["Drawing of randomly displaced supercells: 2 s on 4 vCPUs (AMD EPYC).", "Our DFT code, r²SCAN single point, 64 runs: from 11 s (54 atoms, 2×2×2 k-mesh) to 39 s (90 atoms, 2×2×2 k-mesh) on 16 vCPUs, summing to 20 min.", "Our DFT code, r²SCAN single point, 6 runs (54 atoms, 4 k-points): 22 to 29 s each on 4 vCPUs (AMD EPYC), summing to 2.6 min.", "Our DFT code, r²SCAN DFPT permittivity and Born charges with their ground state (18 atoms, 36 k-points, 128-point k-mesh for the field's response in a reduced basis): 2.1 min on 16 vCPUs (AMD EPYC).", "phono3py and FourPhonon, phonon Boltzmann transport with three-phonon scattering and randomly sampled four-phonon processes, after a fit of force constants to given forces (18 atoms, 441 three-phonon q-points): 2.7 min on 16 vCPUs (AMD EPYC).", "Together these used 6.7 vCPU-hours."]}}